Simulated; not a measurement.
{"formula": "CaSn2S4", "space_group": "Pnma", "property": "band gap", "method": {"name": "HSE06, without phonons or spin–orbit coupling, but for the values that name the coupling", "program": "dft", "known_error": "In our tests on 150 semiconductors to which it gave 1 to 4 eV, HSE06 missed the measured gap by 0.3 eV on average, and was up to about 1 eV too narrow in ionic ones."}, "notes": ["HSE06's band edges were sought on its k-mesh, at points where the ground state's bands lie at or near their edges, and where its own levels pointed to a narrower gap. So a place that symmetry doesn't fix is usually taken from those bands, and is only rough.", "The change that spin–orbit coupling makes to the gap is from HSE06 made self-consistent with it.", "Coordinates of k are in the reciprocal axes of the conventional cell."], "values": {"band_gap_eV": 1.98, "gap_type": "indirect", "valence_top_at": "near k = (0, 0.43, 0.34)", "conduction_bottom_at": "near k = (0.07, 0, 0.3)", "least_direct_gap_eV": 2.21, "least_direct_gap_at": "near k = (0.19, 0.07, 0.25)", "band_gap_with_spin_orbit_eV": 1.97, "least_direct_gap_with_spin_orbit_eV": 2.2}, "structure": {"cell": {"a": 13.993, "b": 8.152, "c": 6.644}, "sites": [["Ca", "4c", 0.2277, 0.25, 0.488], ["Sn", "4a", 0, 0, 0], ["Sn", "4c", 0.4026, 0.25, 0.9151], ["S", "4c", 0.0626, 0.25, 0.7213], ["S", "4c", 0.4027, 0.25, 0.2725], ["S", "8d", 0.1734, 0.5225, 0.247]], "relaxed_in": "r²SCAN+rVV10", "starting_structure": "a calculated one from the Open Quantum Materials Database"}, "ground_state": {"method": "r²SCAN+rVV10", "program": "dft", "energy_above_hull_meV_per_atom": 79, "band_gap_eV": 1.46, "band_gap_with_spin_orbit_eV": 1.45, "magnetic_order": "none"}, "run_times": {"this_property": ["HSE06 single point with band energies (28 atoms, 18 k-points, bands at 9 k-points): 41 s on 32 vCPUs (Intel Xeon).", "HSE06 single point with band energies (28 atoms, 6 k-points, bands at 3 k-points): 31 s on 16 vCPUs (AMD EPYC).", "HSE06+SOC single point with band energies (28 atoms, 6 k-points, bands at 3 k-points): 3.5 min on 32 vCPUs (Intel Xeon).", "Together these used 2.4 vCPU-hours."]}}